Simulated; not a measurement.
{"title": "Selective deposition: MoCl₅ [molybdenum pentachloride] on a layer of the inhibitor Hacac [acetylacetone (enol)] on bare Cu(111)", "layer": {"each_molecule_binds_by": "Hacac → C₅H₇O₂* + ½ H₂", "molecules_in_the_full_cell": 4, "molecules_per_nm2": 2.7, "note": "The layer is taken as given here, whether or not it would form and last at a process's temperature."}, "notation": "A star marks what is bound to the surface, and an inhibitor's group is written as its formula in square brackets.", "series": [{"series": "Selective deposition: MoCl₅ [molybdenum pentachloride] on a layer of Hacac [acetylacetone (enol)] on each surface", "what_changes": "the surface"}, {"series": "Selective deposition: each precursor on a layer of Hacac [acetylacetone (enol)] on bare Cu(111)", "what_changes": "the precursor"}, {"series": "Selective deposition: MoCl₅ [molybdenum pentachloride] on a layer of each inhibitor on bare Cu(111)", "what_changes": "the inhibitor"}], "method": {"slab": "The slab was cut from the bulk crystal, with 4 atomic layers. The lowest 2 are held at the bulk's places. Its pattern was then repeated in a wider cell. Learned potentials proposed the layer's packing. For this record DFT relaxed all but the 54 held atoms of the slab's 164 (Cu₁₀₈C₂₀H₂₈O₈), in a periodic cell of 13.08 by 13.08 Å at 120° (1.48 nm²) that is 27.5 Å high. Those atoms and that height are the full layer's.", "dft": "Plane-wave PAW DFT, with a cutoff of 540 eV (around which the plane waves fade out), a 2×2 mesh of k-points shifted from Γ by 0.5 and 0.5 of a step, Gaussian smearing of 0.2 eV and a dipole correction. Each gas is one molecule in a box, at the same cutoff. Structures were converged on r²SCAN+rVV10's own forces, to 0.05 eV/Å, or at worst 0.1, unless a doubt says otherwise, by our optimiser, in which a learned potential only chooses the next point. Each energy is then a single point with a search for lower electronic states, magnetic ones included. The values in optB88-vdW and rev-vdW-DF2 are such single points on r²SCAN+rVV10's structures, and not those methods' own minima or saddles.", "search": "The structures were proposed by the potential PET-MAD (PET-MAD-S 1.6, learned from r²SCAN without spin), with D3(BJ) added. For binding, the whole precursor was dropped on the layer from up to 32 starts, and the lowest were briefly annealed with the layer. A reaction's own start counts as bound too, unless the potential's way in to it has a hump that would hinder it. A lower start behind such a hump is noted, or listed as a reaction if it binds by over 1.8 eV. Each search's energies count from the lowest, in DFT, of a few forms of the layer alone, among them any lower one that it had itself made. These reactions were searched, unless a note says otherwise: the sort that is fastest on the clean face and up to two others, at the roomiest places that the layer leaves, and the likeliest of a few sorts of attack on the inhibitor. For each, the precursor was lowered into the layer from up to 32 starts, held with its bonds half made, and annealed. The lowest structures were climbed to saddles, or scanned along those bonds. Where the top was low, the precursor was also drawn back out by stages, to look for a higher point on its way in. DFT then converged the best path's top and its products, but didn't follow the path between them. A saddle has a negative curvature in DFT along the reacting bonds, and may have soft unstable motions besides. Where none was reached, the top is a structure that springs held, without the springs' energy, which can lie above or below the true saddle. Where the way in has a top too, the values are for the one whose free energy at 500 K is estimated to be higher, and each rate takes whichever is higher by its own method and temperature. A second learned potential also annealed some of the best structures, and its structure is used where DFT found that clearly lower. A lower pose or path, or another reaction altogether, may exist.", "warnings": "The optimiser's points go through the program's interface for dynamics, which can warn of a trajectory's energy whenever the search jumps to an unrelated structure. A real change of electronic state at a given structure shows against its single point, and is then listed as a doubt.", "states": "All of these are r²SCAN+rVV10's, unless a key names another method. An atom's number is its place in the cell, and a bonded neighbour is any atom within about 1.3 times the sum of the covalent radii, which at a saddle can be a mere contact. Energies count from the surface before the step, with any arriving gas far away. Atoms' moments are Hirshfeld's. The dipole is the whole cell's, and is positive where its positive end is on top. The room above a site is the mean distance to the inhibitors' nearest heavy atom from points 1.5, 3 and 4.5 Å above it, each counted up to 6 Å. Positions are those of the precursor and the atoms that hold it, with the vacuum along +z.", "rates": "Rates are by transition-state theory, from each named method's energies on r²SCAN+rVV10's structures, with a value for each temperature. The spread is the range of the methods' logarithms. rev-vdW-DF2 and optB88-vdW are close kin, so their agreement shows little. Gases are ideal, with their translation, rigid rotation, symmetry number and spin. Vibrations from the clean face are r²SCAN+rVV10's harmonic ones for the same sort of state without the inhibitor, so they leave out any entropy that crowding takes. Estimated vibrations come from a rule of ours, which turns a gas's rigid motions into soft vibrations and is fitted to calculated ones, so their prefactors are only typical ones. On 919 calculated states, most of them outside that fit, it misses the free energy's thermal part by 12% on average (about 13-fold in a rate at 280 °C), and by far more with bulky ligands, so it's shifted to match a like calculated state where there is one. Every site is taken to cover 0.2 nm², to match the calculated one, to ignore its neighbours and to trap each molecule that strikes it while it's empty. Desorption follows from that by detailed balance. “At once” marks a constant over kT/h, about 10¹³ s⁻¹, where this theory fails and no spread is given. A reaction's rate is how fast an unreacted site is converted for good, if that were its only reaction. A product can fall back until its by-product leaves, or until a further step uses it up, which is assumed to take a second. Only the time that a site spends unreacted is counted, so a rate can exceed that step's. The rate includes the wait for a molecule, so it can't exceed the collisions, and methods that all reach that limit may still differ on the barrier. Tunnelling, other conformers and a weakly bound molecule's free gliding are left out, so the spread isn't the whole error. These are single steps on an ideal face, and not rates of growth."}, "known_errors": ["This method's transition states missed our check against measurements: r²SCAN+rVV10 put 18 of 19, mostly of small molecules on silicon and metals, lower against the gas than experiments do, and was off by 0.38 eV on average (76% of their mean size, or 3.7 decades in a rate at 250 °C), and rev-vdW-DF2 by 0.30 eV (59%). A second check judged r²SCAN+rVV10's mean errors by pass marks that we fixed beforehand. Its measurements are mostly of small molecules, and its desorptions mostly of weakly bound ones, near 200 K. The 55 free-energy barriers to desorption from metals were 22% off, mostly too high, which passes, but is no better than guessing one value for all (rev-vdW-DF2 was 30% off, mostly too low, and misses). Without Au and Ag r²SCAN+rVV10's error is 32%, which would miss. The 31 on bare oxides and graphite were 18% off, which passes (rev-vdW-DF2 was 29% off, and misses). The 20 prefactors of desorption were 1.5 decades off, mostly too high, which only just passes, but is no better than guessing one value for all. The 16 free-energy barriers to a first reaction on metals were 26% off, mostly too low, which misses (rev-vdW-DF2 was 26% off, mostly too low, and misses). The 14 free-energy barriers to a layer's decomposition on metals were 51% off, mostly too high, which misses, and is no better than guessing one value for all (rev-vdW-DF2 was 50% off, and misses). The worst was four times too high, in a perfect layer that left its fragments no free site, and 3 more layers gave no value. The 10 chances that a precursor reacts at a collision were 4.2 decades off, too high in 8, which misses, and is no better than guessing one value for all (rev-vdW-DF2 was 4.0 decades off, too high in 8, and misses). About half of those references are our estimates from the dose that saturates a face, whereas the calculation is for its best site. The 12 chances that H₂ or CH₄ reacts at a collision with a metal were 1.6 decades off, too high in 12, which passes (rev-vdW-DF2 was 1.0 decades off, too high in 10, and passes). The 43 full layers' densities were 27% off, which misses. On metals the outcome was right for 42 of 43 molecules that react on heating, and 18 of 27 that leave whole, which misses. Another 5 of its slowest cases hadn't ended. No rate was checked for a precursor of Mo, Ru or Hf, on a native oxide, or for any precursor on a layer.", "The layer is one packing in a small periodic cell, on an ideal slab, and a missing molecule repeats in every cell. A real layer has a range of gaps, and boundaries and dirt, and can spread aside to make room. A co-reactant can also change it, as by hydrolysing a silane's remaining ligands. So these numbers don't say whether a real film grows. No barrier in a layer has been checked against a measurement.", "Forty cases on layers were searched again, from another seed and with twice the effort. In r²SCAN+rVV10, 76 bound states moved by 0.06 eV on average (5% of the binding), and three were lower by 0.2 to 0.9 eV. 126 reactions' tops moved by 0.15 eV (13% of their mean distance from the gas's level): 12 were lower by 0.2 to 1.3 eV, and 14 higher by 0.2 to 1.0. So the fastest rate at 250 °C moved over a hundredfold on 17 of 75 faces. Both searches share their potentials and their rules for sites, and can miss the same path.", "Outside the rates, energies are electronic ones, extrapolated to no smearing, with no zero-point, thermal or entropy terms and no spin–orbit coupling. They hold for this slab and coverage, and the slab's size wasn't varied for this case.", "These are calculated steps on ideal slabs, and no forecast of whether or where a film grows, even where the methods agree. A rule that we built on such steps called 22 of 50 published cases of selective deposition rightly (44%), where always saying “no selectivity” gets 25."], "on_the_full_layer": {"the_layer_alone": {"room_above_the_roomiest_site_Å": 2.5, "work_function_eV": 3.07, "dipole_e_Å": 1.56}, "binding": {"doubts": ["Some of these results are doubtful; see the notes after them."], "value": {"quantity": "adsorption energy of the whole precursor, which is negative where it binds", "eV": {"r²SCAN+rVV10": -4.28, "optB88-vdW": -3.1, "rev-vdW-DF2": -2.92}, "agreement": "The slab's 3 methods with dispersion agree on the sign, and span 1.36 eV, or 32% of r²SCAN+rVV10's value."}, "held_by": "bonding of its Mo to the face's Cu and bonding of its Cl to the face's Cu", "shortest_distances_Å": {"its Cl to the face's Cu": 2.4, "its Mo to the face's Cu": 2.72}, "height_of_its_Mo_above_the_undisturbed_layer's_highest_heavy_atom_Å": -1.3, "bader_charge_of_the_bound_molecule_e": -1.53, "notes_on_the_results": {"doubts": ["The search moved inhibitors by up to 4.5 Å across the face, and the energies include that. No barrier to those moves was calculated, so the layer may block more than this shows."]}}, "reactions": [{"sort": "scission of its Mo–Cl bond", "equation": "MoCl₅ → MoCl₄* + Cl*", "outcome": "Its products didn't keep their bonds as DFT relaxed them."}], "not_searched": ["No further reaction was searched, since in the learned potential the precursor reacts freely with the face itself."], "note_on_the_rates": "The bound precursor hardly leaves at these temperatures, so its metal is taken up however slowly it then reacts.", "rates": {"celsius": [250, 400, 550], "gas_pressure_Pa": 10, "log10_collisions_with_a_site_per_second": [4.1, 4.1, 4.0], "the_whole_molecule": {"vibrations": "estimated", "entropy_of_adsorption_J_per_mol_K_at_400_C_and_1_bar": -188, "desorption": {"log10_prefactor_per_second_at_400_C": 17.7, "arrhenius_activation_energy_eV_at_400_C": {"r²SCAN+rVV10": 4.2, "rev-vdW-DF2": 2.85, "optB88-vdW": 3.02}, "log10_rate_constant_per_second": {"r²SCAN+rVV10": [-22.8, -13.8, -8.0], "rev-vdW-DF2": [-9.7, -3.6, 0.3], "optB88-vdW": [-11.5, -5.0, -0.8], "spread": [13.1, 10.2, 8.3]}}, "log10_share_of_sites_taken_if_it_did_not_react": {"r²SCAN+rVV10": [0.0, 0.0, 0.0], "rev-vdW-DF2": [0.0, 0.0, 0.0], "optB88-vdW": [0.0, 0.0, 0.0], "spread": [0.0, 0.0, 0.0]}}}, "notes_on_the_results": {"doubts": ["No reaction with lasting products was found, which doesn't show that there is none."]}}, "on_the_layer_with_one_molecule_missing": {"the_layer_alone": {"room_above_the_roomiest_site_Å": 4.1, "work_function_eV": 3.22, "dipole_e_Å": 1.43}, "binding": {"value": {"quantity": "adsorption energy of the whole precursor, which is negative where it binds", "eV": {"r²SCAN+rVV10": -4.31, "optB88-vdW": -3.2, "rev-vdW-DF2": -3.03}, "agreement": "The slab's 3 methods with dispersion agree on the sign, and span 1.28 eV, or 30% of r²SCAN+rVV10's value."}, "held_by": "bonding of its Mo to the face's Cu and bonding of its Cl to the face's Cu", "shortest_distances_Å": {"its Cl to the face's Cu": 2.36, "its Mo to the face's Cu": 2.59}, "height_of_its_Mo_above_the_undisturbed_layer's_highest_heavy_atom_Å": -1.2, "bader_charge_of_the_bound_molecule_e": -1.46}, "reactions": [{"sort": "scission of its Mo–Cl bond", "equation": "MoCl₅ → MoCl₄* + Cl*", "outcome": "DFT converged a saddle. On the way in between the inhibitors, the potential found no hump that lay above both its own top of the reaction and a level 1.1 eV under the gas.", "doubts": ["Some of these results are doubtful; see the notes after them."], "values": [{"quantity": "energy of the saddle, from the layer and the gas apart", "eV": {"r²SCAN+rVV10": -3.98, "optB88-vdW": -2.88, "rev-vdW-DF2": -2.73}, "agreement": "The slab's 3 methods with dispersion agree on the sign, and span 1.25 eV, or 31% of r²SCAN+rVV10's value."}, {"quantity": "barrier, from the bound precursor to the saddle", "eV": {"r²SCAN+rVV10": 0.32, "optB88-vdW": 0.32, "rev-vdW-DF2": 0.3}, "agreement": "The slab's 3 methods with dispersion span 0.02 eV, or 6% of r²SCAN+rVV10's value."}, {"quantity": "that top less the same reaction's on the clean face, each from its own reactants apart, in its own cell and at its own best site, which needn't be the same one", "eV": {"r²SCAN+rVV10": -0.41, "optB88-vdW": -0.44, "rev-vdW-DF2": -0.34}, "agreement": "The slab's 3 methods with dispersion agree on the sign, and span 0.10 eV, or 24% of r²SCAN+rVV10's value."}, {"quantity": "reaction energy with all the products on the surface, from the layer and the gas apart", "eV": {"r²SCAN+rVV10": -4.26, "optB88-vdW": -3.2, "rev-vdW-DF2": -3.05}, "agreement": "The slab's 3 methods with dispersion agree on the sign, and span 1.21 eV, or 28% of r²SCAN+rVV10's value."}], "states": [{"state": "the reaction's top", "energy_eV": -3.98, "lengths_Å": {"Mo151–Cl153": 3.57, "Mo151–Cu105": 2.53, "Cl153–Cu102": 2.5}, "height_of_its_Mo_above_the_undisturbed_layer's_highest_heavy_atom_Å": -1.2, "bonded_neighbours_Å": {"Cu102": "9 Cu at 2.49 to 2.54, Cl153 2.50", "Cu105": "9 Cu at 2.43 to 2.54, Mo151 2.53", "Mo151": "Cl152 2.35, Cl154 2.36, Cl155 2.44, Cl156 2.49, Cu105 2.53, Cu104 2.96, Cu101 3.08", "Cl153": "Cu103 2.35, Cu106 2.38, Cu102 2.50"}, "bader_charges_e": {"Cu102": 0.13, "Cu105": -0.19, "Mo151": 1.44, "Cl153": -0.58}, "moments_muB": {"cell": 2.65, "Cu102": 0.0, "Cu105": 0.08, "Mo151": 2.21, "Cl153": 0.0}, "work_function_eV": 3.8, "dipole_e_Å": 0.95}, {"state": "the products on the surface", "energy_eV": -4.26, "lengths_Å": {"Mo151–Cl153": 4.7, "Mo151–Cu105": 2.46, "Cl153–Cu102": 3.58}, "height_of_its_Mo_above_the_undisturbed_layer's_highest_heavy_atom_Å": -1.3, "bonded_neighbours_Å": {"Cu102": "9 Cu at 2.46 to 2.52", "Cu105": "9 Cu at 2.44 to 2.56, Mo151 2.46", "Mo151": "Cl152 2.33, Cl154 2.41, Cl155 2.44, Cl156 2.48, Cu105 2.46, Cu104 2.91, Cu101 3.05", "Cl153": "Cu103 2.32, Cu90 2.34, Cu106 2.51"}, "bader_charges_e": {"Cu102": 0.01, "Cu105": -0.19, "Mo151": 1.36, "Cl153": -0.57}, "moments_muB": {"cell": 2.57, "Cu102": -0.01, "Cu105": 0.08, "Mo151": 2.17, "Cl153": 0.0}, "work_function_eV": 3.69, "dipole_e_Å": 1.03}], "positions_Å": {"the reaction's top": "Cu85 2.92 5.01 12.19; Cu101 0.73 8.80 12.26; Cu102 2.89 10.05 12.15; Cu103 5.11 11.28 12.11; Cu104 0.73 6.27 12.21; Cu105 2.87 7.54 12.04; Cu106 5.05 8.74 12.12; Cu107 5.05 6.26 12.17; Mo151 2.29 7.34 14.49; Cl152 3.23 8.00 16.53; Cl153 4.53 10.07 14.03; Cl154 0.52 5.78 14.56; Cl155 0.69 9.18 14.61; Cl156 3.92 5.47 14.43"}, "notes_on_the_results": {"doubts": ["Its saddle wasn't followed down to the reactants and the products."]}}], "not_searched": ["No further reaction was searched, since in the learned potential the precursor reacts freely with the face itself."], "note_on_the_rates": "The bound precursor hardly leaves at these temperatures, so its metal is taken up however slowly it then reacts.", "rates": {"celsius": [250, 400, 550], "gas_pressure_Pa": 10, "log10_collisions_with_a_site_per_second": [4.1, 4.1, 4.0], "the_whole_molecule": {"vibrations": "estimated", "entropy_of_adsorption_J_per_mol_K_at_400_C_and_1_bar": -188, "desorption": {"log10_prefactor_per_second_at_400_C": 17.7, "arrhenius_activation_energy_eV_at_400_C": {"r²SCAN+rVV10": 4.23, "rev-vdW-DF2": 2.95, "optB88-vdW": 3.12}, "log10_rate_constant_per_second": {"r²SCAN+rVV10": [-23.0, -13.9, -8.2], "rev-vdW-DF2": [-10.8, -4.4, -0.4], "optB88-vdW": [-12.4, -5.7, -1.4], "spread": [12.2, 9.5, 7.8]}}, "log10_share_of_sites_taken_if_it_did_not_react": {"r²SCAN+rVV10": [0.0, 0.0, 0.0], "rev-vdW-DF2": [0.0, 0.0, 0.0], "optB88-vdW": [0.0, 0.0, 0.0], "spread": [0.0, 0.0, 0.0]}}, "reactions": [{"equation": "MoCl₅ → MoCl₄* + Cl*", "note": "By r²SCAN+rVV10 at 250 °C its product mostly falls back, so its rate rests on the assumed further step, and would be higher if that is quicker, as when its parts move apart on the metal or one of them desorbs.", "vibrations": "from the clean face and estimated", "over_its_transition_state_from_the_bound_molecule": {"log10_prefactor_per_second_at_400_C": 13.2, "arrhenius_activation_energy_eV_at_400_C": {"r²SCAN+rVV10": 0.38, "rev-vdW-DF2": 0.36, "optB88-vdW": 0.38}, "log10_rate_constant_per_second": {"r²SCAN+rVV10": [9.5, 10.3, 10.9], "rev-vdW-DF2": [9.8, 10.5, 11.0], "optB88-vdW": [9.6, 10.4, 10.9], "spread": [0.3, 0.2, 0.1]}}, "log10_reverse_rate_constant_per_second": {"r²SCAN+rVV10": [10.1, 10.7, 11.1], "rev-vdW-DF2": [9.8, 10.4, 10.9], "optB88-vdW": [9.7, 10.4, 10.8], "spread": [0.4, 0.3, 0.3]}, "log10_rate_of_first_reaching_its_product_per_site_per_second": {"r²SCAN+rVV10": [4.1, 4.1, 4.0], "rev-vdW-DF2": [4.1, 4.1, 4.0], "optB88-vdW": [4.1, 4.1, 4.0], "spread": [0.0, 0.0, 0.0]}, "log10_rate_per_site_per_second": {"r²SCAN+rVV10": [-0.6, -0.4, -0.2], "rev-vdW-DF2": [0.0, 0.1, 0.2], "optB88-vdW": [-0.1, 0.0, 0.1], "spread": [0.6, 0.5, 0.4]}}]}}, "run_times": ["annealing of the layer with the learned potential PET-MAD and D3(BJ), 2 runs (150 to 164 atoms): 570 to 746 s each on 16 vCPUs (AMD EPYC).", "search for the precursor's poses on the layer with the learned potential PET-MAD and D3(BJ), 2 runs (156 to 170 atoms): 856 to 891 s each on 16 vCPUs (AMD EPYC).", "search for the precursor's reaction in the layer with the learned potential PET-MAD and D3(BJ), 2 runs (156 to 170 atoms): 2,188 to 3,849 s each on 16 vCPUs (AMD EPYC).", "r²SCAN+rVV10 relaxation of a molecule in the DFT code, with the learned potential PET-MAD choosing the steps (6 atoms): 104 s on 8 vCPUs (AMD EPYC).", "r²SCAN+rVV10 single point of a molecule in the DFT code, with a search for lower electronic states (6 atoms): 59 s on 8 vCPUs (AMD EPYC).", "r²SCAN+rVV10 relaxation, with the learned potential PET-MAD choosing the steps, 7 runs (156 to 170 atoms): 579 to 4,514 s each on 32 vCPUs (AMD EPYC, Intel Xeon).", "anneals by molecular dynamics, and relaxations with a learned potential, and not DFT, 4 runs (156 to 170 atoms): 72 to 208 s each on one shared H100.", "r²SCAN+rVV10 relaxation, with the learned potential PET-MAD choosing the steps, 3 runs (150 to 164 atoms): 105 to 1,285 s each on 16 vCPUs (AMD EPYC, Intel Xeon).", "r²SCAN+rVV10 single point, with a search for lower electronic states, 2 runs (150 to 164 atoms): 1,231 to 1,587 s each on 16 vCPUs (AMD EPYC).", "r²SCAN+rVV10 single point, with a search for lower electronic states, 6 runs (156 to 170 atoms): 531 to 2,576 s each on 32 vCPUs (AMD EPYC, Intel Xeon).", "r²SCAN+rVV10 search for a saddle in the DFT code, with the learned potential PET-MAD choosing the steps, 4 runs (156 to 170 atoms): 910 to 7,546 s each on 32 vCPUs (AMD EPYC, Intel Xeon).", "rev-vdW-DF2 single point, with a search for lower electronic states, 2 runs (150 to 164 atoms): 577 to 662 s each on 16 vCPUs (AMD EPYC).", "optB88-vdW single point, with a search for lower electronic states, 2 runs (150 to 164 atoms): 563 to 613 s each on 16 vCPUs (AMD EPYC).", "rev-vdW-DF2 single point of a molecule in the DFT code, with a search for lower electronic states (6 atoms): 35 s on 8 vCPUs (AMD EPYC).", "optB88-vdW single point of a molecule in the DFT code, with a search for lower electronic states (6 atoms): 36 s on 8 vCPUs (AMD EPYC).", "rev-vdW-DF2 single point, with a search for lower electronic states, 6 runs (156 to 170 atoms): 327 to 1,110 s each on 32 vCPUs (AMD EPYC, Intel Xeon).", "optB88-vdW single point, with a search for lower electronic states, 6 runs (156 to 170 atoms): 328 to 1,248 s each on 32 vCPUs (AMD EPYC, Intel Xeon)."]}